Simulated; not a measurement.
{"film": "amorphous InGaZnO₄ of low density (4.75 g/cm³)", "defect": "one added H", "method": "Plane-wave PAW DFT in VASP 6.6.1, with the potentials In_d, Ga_d_GW, Zn, O and H, at 450 eV, in a periodic amorphous cell of about 72 metal atoms, made self-consistent at the one k-point (¼, ¼, ¼). Each run begins with a rough one in PBEsol, which in a charged cell gives a BRMIX warning, as it starts from neutral atoms. Every run is a single point at a structure that r²SCAN relaxed in our DFT code, in a cell that a learned potential had quenched. A defect's structure is a minimum from a search about one site. It needn't be the lowest there, nor its charge the stable one. The cell has one defect for about 100 O, and a uniform background cancels any charge. Its O are matched to the perfect film's by the least movement, which also names any vacant site, and a distance from the defect is from the nearest of that site and its H. r²SCAN and LAK are meta-GGAs, and HSE06 is a screened hybrid. A shift is a core electron's binding energy, as XPS sees it, less its element's mean in the perfect cell. An initial-state shift has no hole, and is that of the depth of r²SCAN's 1s level, for the metals too. A shift with the hole comes from the cost in total energy of taking an electron from one atom's O 1s, In 3d, Ga 2p or Zn 2p shell and out of the cell, while the valence electrons relax, without spin, and the atoms and the other core electrons are held. That cost less the 1s level's depth is set against its mean over eight O, or two atoms of that metal, drawn at random from the perfect cell, and the difference is added to the initial-state shift. A defect's cell is aligned with the perfect one on the levels of the half of the atoms that lie furthest from the defect. The atoms described are any hydroxyl's O, the nearest metal to any H on metal and, where electrons are trapped, the nearby metal or pair of metals whose spheres gain most s electrons in r²SCAN. Beside an H, those must also match the metals that hold the electrons in our DFT code. If that leaves no O or no metal, the most changed one is added, which is that within 4 Å whose 1s level the defect moves most, up or down. In, Ga and Zn count as bonded to O within 2.65, 2.35 and 2.5 Å, and to H within 2.45, 2.2 and 2.25, and H to O within 1.3.", "film's_making": "The film is modelled by 8 cubic, periodic and stoichiometric cells of 168 atoms, with no surface and no hydrogen of their own. A learned potential cooled each from a melt, at 10 K/ps from 1,900 to 700 K, in a swollen box that it then released, which left it less dense, with wider voids. r²SCAN relaxed the cells to zero pressure, though a cube keeps a shear stress of about 1 GPa, and aged them: it put a vacancy (neutral, and +2) or a proton at each O, or a hydride beside each metal atom, relaxed, undid that and relaxed again, and kept any form that was over 0.04 eV lower with no O–O or metal–metal bond. A wider search can still find lower ones. A sputtered or ALD film isn't made so, and its structure may differ.", "known_errors": "An initial-state shift can have the wrong sign beside a defect: in our first 450 or so defects, r²SCAN's hole added 0.4 to 1.0 eV at a hydroxyl, and took 0.3 to 1.0 eV from a metal with trapped electrons, 0.2 ± 0.1 from a hydride's metal and 0.1 ± 0.2 from an O beside a vacancy. Beside a charged defect that was alone, with no free carriers, the shifts would be roughly 0.2 eV higher for each positive charge and lower for each negative one, which can be 100% of them, and that isn't added. The few drawn atoms leave the zero of the shifts with a hole unsure by about 0.04 eV, or 8% of a shift of 0.5 eV. In five defects' cells, a cutoff of 600 eV or four k-points moved r²SCAN's shifts by at most 0.01 eV, or 2% of their mean size. Between gases, such shifts were within about 5% of those of PySCF with all electrons, though each metal had only two or three gases. No larger cell was tried, and no second code has repeated a film.", "lab_check": "Against hydroxyls' measured O 1s shifts in eight crystalline hydroxides and oxyhydroxides, r²SCAN's were 14% (0.16 eV) off on average, mostly too small, which passes our bar of 25%. LAK's and HSE06's were 12% off. In amorphous InGaZnO₄, ZnGa₂O₄ and ZnAl₂O₄, seven separations of O 1s from a metal's line, less the same in that metal's own oxide, were 92% (0.23 eV) off in r²SCAN, which misses that bar, though the sources themselves scatter by 0.1 to 0.3 eV. The shifts of metal–metal bonds in GaSe and InSe had the right sign and were 33% too small, but are too few for a test. No shift at a vacancy or a hydride was checked.", "series": "XPS shifts: added H atoms in amorphous InGaZnO₄ of low density (4.75 g/cm³)", "cell": {"name": "cell 4, site 166", "atoms_with_no_defect": "In24 Ga24 Zn24 O96", "side_Å": 13.71, "film's_density_g/cm³": 4.75}, "charge": "−1", "hydrogen_is": "a hydroxyl", "atoms_within_4_Å_of_the_defect_or_described_below,_by_their_numbers_in_this_cell,_xyz_in_Å": "H 168: 0.00 0.00 0.00; O 113: 0.52 0.77 -0.29; O 118: -1.01 -1.43 -0.77; O 108: -1.39 -0.03 1.76; Ga 25: 1.14 0.28 -1.94; Zn 49: -0.85 2.24 -0.21; In 19: -0.82 -2.08 1.40; O 161: 1.69 -1.55 -1.76; Zn 63: -0.13 1.17 2.68; O 85: 1.41 -1.92 1.77; In 3: -2.60 -0.28 -1.55; Ga 26: 0.10 -2.57 -1.72; O 164: -2.28 1.81 -1.35; O 146: -0.09 0.12 -3.35; O 130: 1.86 0.82 2.70; O 166: -0.63 2.85 1.71; O 139: 0.54 3.55 -0.67; Zn 58: -3.25 -0.21 1.73; O 138: 2.47 1.28 -2.63; O 105: 0.71 -3.76 -0.45; In 11: 2.46 -2.97 0.28; Ga 31: 2.14 -0.94 3.20", "about_this_form": ["Its H is bonded as at charge +1, and metals nearby trap the two further electrons. Except in Ga-rich films with no In, such forms nearly always lie over their site's form at +1 in HSE06, even with the Fermi level at the conduction edge."], "atoms": [{"line": "O 1s of atom 113", "is": "a hydroxyl's O", "neighbours_(and_how_many_O_each_metal_has)": "Ga at 1.83 Å (4 O), Zn at 2.01 Å (4 O); H at 0.975 Å", "from_the_defect_Å": 0.97, "in_the_perfect_film": "Ga at 1.80 Å (4 O), Zn at 1.96 Å (4 O), In at 2.06 Å (4 O)", "moved_from_there_Å": 0.04, "initial-state_shift_in_r²SCAN_eV": 0.6, "of_which_the_change_from_the_perfect_film_eV": 0.7, "shift_with_the_hole_eV": {"r²SCAN": 1.33, "LAK": 1.46, "HSE06": 1.32}}, {"line": "In 3d of atom 19", "is": "a metal with a share of the trapped electrons", "neighbours": "O at 2.15, 2.27 and 2.28 Å; nearest metal In at 3.06 Å", "from_the_defect_Å": 2.64, "in_the_perfect_film": "O at 2.03, 2.06, 2.07 and 2.09 Å; nearest metal Zn at 3.02 Å", "moved_from_there_Å": 1.57, "s_electrons_gained_in_r²SCAN": 0.22, "initial-state_shift_in_r²SCAN_eV": 0.08, "of_which_the_change_from_the_perfect_film_eV": -0.14, "shift_with_the_hole_eV": {"r²SCAN": -0.61, "LAK": -0.54, "HSE06": -0.68}}], "other_atoms_within_4_Å": {"columns": "the atom (and its neighbours), its distance from the defect in Å, its initial-state shift in r²SCAN, and the change in that from the perfect film, in eV", "rows": ["O 118 (In2Ga) 1.91 -0.10 -0.34", "O 108 (InZn2) 2.24 -0.39 -0.40", "Ga 25 (4 O) 2.26 0.29 0.18", "Zn 49 (4 O) 2.41 -0.13 0.05", "O 161 (InGa2Zn) 2.89 0.60 -0.05", "Zn 63 (4 O) 2.93 -0.48 -0.20", "O 85 (In2Ga) 2.97 0.26 -0.52", "In 3 (5 O) 3.04 0.08 -0.10", "Ga 26 (4 O) 3.09 0.21 -0.12", "O 164 (In2Zn) 3.20 0.02 -0.05", "O 146 (Ga2Zn) 3.36 0.54 0.01", "O 130 (InGaZn) 3.38 -0.12 -0.27", "O 166 (GaZn3) 3.38 0.21 -0.08", "O 139 (InGaZn) 3.66 -0.47 -0.01", "Zn 58 (3 O) 3.69 0.52 -0.04", "O 138 (GaZn2) 3.82 -0.27 0.05", "O 105 (InGaZn) 3.86 0.11 -0.09", "In 11 (5 O) 3.86 0.65 -0.06", "Ga 31 (4 O) 3.96 0.13 -0.26"]}, "initial-state_shifts_in_r²SCAN_of_the_cell's_95_O_other_than_a_hydroxyl's": {"mean_change_from_the_perfect_film_of_the_11_within_4_Å_eV": -0.16, "greatest_eV": {"here": 0.88, "at_the_same_sites_in_the_perfect_film": 0.94}, "number_over_+0.8_eV": {"here": 1, "at_the_same_sites_in_the_perfect_film": 2}}, "rough_addition_to_the_shifts_beside_the_defect_if_it_were_alone,_with_no_background_or_free_carriers,_as_a_point_charge_in_the_film's_calculated_static_permittivity_eV": -0.31, "mean_seconds_for_one_hole_on_16_vCPUs,_with_the_last_two_starting_from_r²SCAN's_orbitals": {"the start in PBEsol": 234, "r²SCAN": 428, "LAK": 556, "HSE06": 2466}, "run_times": ["r²SCAN ground state, with core levels and field gradients, in VASP, 2 runs (168 to 169 atoms): 566 to 688 s each on 16 vCPUs (AMD EPYC, Intel Xeon).", "single points with a core hole in r²SCAN, then LAK, then HSE06, in VASP, 2 runs (169 atoms): 2,648 to 4,726 s each on 16 vCPUs (Intel Xeon).", "LAK ground state, with core levels and field gradients, in VASP (169 atoms): 1,032 s on 16 vCPUs (AMD EPYC).", "HSE06 ground state, with core levels and field gradients, in VASP (169 atoms): 3,128 s on 16 vCPUs (AMD EPYC)."]}